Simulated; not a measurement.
{"formula": "Rb3Tl3CdF8", "space_group": "R-3m", "property": "spin–orbit splittings at the band edges", "method": {"name": "r²SCAN with spin–orbit coupling", "program": "dft", "known_error": "In our tests on 11 semiconductors with no atom heavier than tellurium, r²SCAN's split-off energies were typically 5% under the measured ones (in Carrier and Wei, arXiv:cond-mat/0403409), while its gaps are usually too narrow, and its spin splittings have had only one test against measurement (Sakano et al., arXiv:1205.3005)."}, "notes": ["The bands, and so the gap, were made self-consistent with spin–orbit coupling, with no atom moved.", "The crystal has an inversion, which with time reversal keeps every level twofold, so no band's spins are split.", "Coordinates of k are in the reciprocal axes of the conventional cell.", "The remaining notes are on the crystal's structure and ground state.", "Without spin–orbit coupling, the gap in r²SCAN of a halide of Tl or Pb is typically about 10% too narrow.", "With spin–orbit coupling a gap in r²SCAN is usually too narrow, so it needn't be nearer the real one than the gap without."], "values": {"r²SCAN_gap_without_the_coupling_eV": 4.21, "r²SCAN_gap_with_the_coupling_eV": 4.02, "valence_top_at": "zone-boundary point k = (0, 0, 1.5)", "conduction_bottom_at": "zone-boundary point k = (0, 0, 1.5)", "valence_spin_splitting_meV": 0, "valence_spin_splitting_coefficient_α_eV_Å": 0, "conduction_spin_splitting_meV": 0, "conduction_spin_splitting_coefficient_α_eV_Å": 0}, "structure": {"cell": {"a": 7.83, "c": 19.013}, "sites": [["Rb", "9d", 0.5, 0, 0.5], ["Tl", "9e", 0.5, 0, 0], ["Cd", "3b", 0, 0, 0.5], ["F", "6c", 0, 0, 0.2501], ["F", "18h", 0.136, 0.864, 0.5686]], "relaxed_in": "r²SCAN", "starting_structure": "a calculated one from the Alexandria database"}, "ground_state": {"method": "r²SCAN", "program": "dft", "energy_above_hull_meV_per_atom": 44, "magnetic_order": "none"}, "notes_on_the_results": {"notes": ["Without the coupling, neither edge is a threefold level that lies clear of the other bands, so no split-off energy is given."]}, "run_times": {"this_property": ["r²SCAN+SOC single point with band energies (15 atoms, 3×3×3 k-mesh, with a search for the band edges over many further k-points): 6 s on 16 vCPUs (AMD EPYC)."]}}